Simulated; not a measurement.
{"formula": "Y4PdPt2", "space_group": "R-3m", "property": "optical response and colour of a metal", "method": {"name": "r²SCAN", "program": "dft", "known_error": "In our tests on 21 metals, its reflectance near 633 nm missed the measured one by 4 percentage points in the median, but by 19 to 28 in copper, TiN and AuAl₂, and in an earlier test by 38 in VN."}, "notes": ["The spectrum is that of independent particles, without local fields or spin–orbit coupling. The free electrons' damping isn't calculated, but taken as 0.1 eV. The transitions between bands are smeared by 0.1 eV, and their lifetimes, which would smooth peaks and dips, are left out.", "A reflectance is a flat surface's at normal incidence, and the colour is that of its mirror reflection in daylight. They and ε are means over polarisations. The film is free-standing and has that mean ε, and the sunlight is AM1.5G. The sphere is far smaller than the wavelength, and a value for a range is a mean over photon energy.", "The lowest plasmon is taken as the first energy at which ε₁ rises through zero with an ε₂ under 2, or under 5 if that zero is sharp. The strongest peak of energy loss can lie far higher. Over 8 eV ε₁ often grazes zero, so the plasmon can be many eV wide, and another zero could have counted. Its energy hasn't been tested against measurement."], "values": {"unscreened_plasma_energy_of_free_electrons_eV": 3.96, "least_unscreened_plasma_energy_over_polarisations_eV": 3.7, "polarisation_of_plasmon_and_onset": "none, as they are those of the mean ε", "lowest_plasmon_eV": 11.89, "interband_onset_eV": null, "reflectance_percent": {"450 nm": 31, "550 nm": 43, "633 nm": 56, "650 nm": 59}, "permittivity_at_633_nm": {"ε1": -5.3, "ε2": 8.7}, "interband_ε2": {"0.5 eV": 69, "0.75 eV": 41, "1 eV": 29, "1.25 eV": 19, "1.5 eV": 16, "2 eV": 8.1, "3 eV": 5.8, "5 eV": 11}, "plasmonic_quality_−ε1/ε2_at_633_nm": 0.61, "colour_CIELAB": {"L*": 73, "a*": 3, "b*": 16, "C*": 16}, "sunlight_absorbed_by_an_opaque_piece_percent": 44, "daylight_through_a_10_nm_film_percent": 48, "width_of_hyperbolic_range_eV": 0.0, "absorption_of_a_small_sphere_in_water_um2_per_um3": {"400 to 700 nm": 30, "700 to 1350 nm": 7.2}, "mean_interband_ε2_from_800_to_2500_nm": 32}, "structure": {"cell": {"a": 4.901, "c": 23.914}, "sites": [["Y", "6c", 0, 0, 0.1258], ["Y", "6c", 0, 0, 0.3758], ["Pd", "3a", 0, 0, 0], ["Pt", "6c", 0, 0, 0.2491]], "relaxed_in": "r²SCAN", "starting_structure": "a calculated one from the Alexandria database"}, "ground_state": {"method": "r²SCAN", "program": "dft", "energy_above_hull_meV_per_atom": 53, "magnetic_order": "none"}, "notes_on_the_results": {"notes": ["The free electrons' plasma energy is 3.96 eV (4.1 across c and 3.7 along c). The mean ε₁ first rises through zero at 2.64 eV, but with an ε₂ of 5.8 that is too damped to count as a plasmon. The lowest zero that is sharp, or has little loss, is the plasmon at 11.89 eV.", "Up to 8 eV, the mean ε₂ of the transitions between bands has a local peak of 11 at 5.0 eV. It is already over 1 at 0.3 eV, the lowest energy that is looked at, so no onset is given. A clear window, in which it stays under 1 just above the plasmon, is looked for only where the plasmon lies under 5 eV.", "Between 0.5 and 5 eV, a small sphere of it in water absorbs with its most prominent peak at 2.56 eV, where its cross-section for each volume is 37 μm² per μm³ and ε is −1.8 + 5.8i for the polarisation that absorbs most. The sphere's plasmon needs ε₁ near −3.5 and a small ε₂.", "From 5.43 eV to 5.56 eV, ε₁ is negative for one polarisation and positive for another, and that is the widest of several such stretches. But to count as hyperbolic it has to be larger in size than ε₂ in both, and no such range is 0.05 eV wide. Within that stretch it comes nearest at 5.50 eV, where ε is −0.49 + 9.7i across c and 0.49 + 10i along c."]}, "run_times": {"this_property": ["r²SCAN single point with independent-particle optics (7 atoms, 392 k-points, 133 bands, k·p interpolation between the k-points): 2.2 min on 4 vCPUs (Intel Xeon)."]}}